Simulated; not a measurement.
{"molecule": "PH2(NEtMe)", "what": "The cross section and rate for the ionisation of (ethylmethylamino)phosphine by electrons, with its polarisability, in the gas", "formula": "C3H10NP", "ligands": {"NEtMe": "ethylmethylamido"}, "about": "Each species is calculated as one molecule in vacuum, in its lowest form found. Molecules are chosen to fill series, and some have never been made.", "series": ["The ions of MH2(NEtMe), in the gas", "The ions of P(NEtMe)X2, in the gas", "The ions of PH2X, in the gas", "The ions of PH₃₋ₙ(NEtMe)ₙ, in the gas"], "method": {"structure": "The lowest form found of the neutral, a singlet, from starts that the learned potential OrbMol-v2 proposed. It was relaxed in ωB97X-D3(BJ), in PySCF.", "cross_section": "The binary-encounter-Bethe (BEB) model of Kim and Rudd (Phys. Rev. A 50, 3954), a formula with no fitted constant, on the binding and kinetic energies of Hartree–Fock orbitals from PySCF 2.15.1. Those are in def2-TZVP. The level with the largest share (64%) of the orbital that ωB97X-D3(BJ)'s ion lacks is moved to ωB97M-V's vertical ionisation energy, as is any that lies above that, and the others keep Hartree–Fock's energies, which are often too deep. The rates depend strongly on those levels, so they're rougher than the peak. It's the total over all the ions that a collision gives, but leaves out excitation followed by autoionisation. Orbitals of like energies are listed together. Atoms beyond Ne have that basis uncontracted, and SBKJC core potentials, after Huo and Kim (Chem. Phys. Lett. 319, 576). Ionisation from those cores is left out.", "on_G₀W₀'s_levels": "The same sum, on ωB97X-D3(BJ)'s orbitals in that basis, with their binding energies from PySCF's G₀W₀ (density-fitted, by analytic continuation), and with no level moved. Each estimates a band of the photoelectron spectrum, without spin–orbit coupling, though beyond about 20 eV a real band often breaks up into satellites. Levels that DFT puts deeper than 40 eV only keep DFT's energies, and are marked so. A level's make-up is Löwdin's, in the free atoms' orbitals.", "dipole_and_polarisability": "ωB97M-V without its VV10 term, in PySCF, with all electrons in x2c-TZVPPall and diffuse functions. The polarisability is the electronic part alone, from the dipole in small static fields."}, "checks_against_measurements": ["On 13 measured peak cross sections of main-group molecules (etchants, CO2 and halides of Si, Ga, Ge and Sn), BEB on Hartree–Fock's levels is off by a mean of 1.54 Å² (20.6%), and it misses the limits that were set beforehand (20% in values, 50% in their differences, and 85% of those with the right sign). Its mean signed error is -9.8%, and its largest is 3.71 Å². Its differences between related molecules are 38% off, and 10 of the 11 that are clearly not zero have the right sign. On those 13, BEB on G₀W₀'s levels is off by 22.7%, and misses the limits too. On 7 more (alcohols, oxides of nitrogen and C2H2), which are too few to judge, the two are off by 12.5% and 20.6%, or 16.1% and 19.5% with a rough value for SiMe4.", "The rates, and the cross sections away from the peak, aren't checked.", "On 240 measured photoelectron bands up to 20 eV, of 50 small closed-shell molecules with no metal (matched in order), G₀W₀ is off by a mean of 0.24 eV (1.6%) and at most 1.0 eV, which passes the limit of 3% that was set beforehand. On 58 measured first bands of closed shells, many with heavy atoms, G₀W₀ is off by a mean of 0.15 eV (1.3%) and at most 0.5 eV, which passes the limit of 3% that was set beforehand. Radicals' aren't checked.", "On 16 measured polarisabilities (of hydrides, halides, three metallocenes and OsO4), ωB97M-V is off by a mean of 0.31 Å³ (3.6%), which passes the limit of 6% that was set beforehand, as do its trends. It had no case like this one, so this counts as unchecked."], "vertical_ionisation_energy_eV": {"ωB97M-V": 8.55, "PBE0-D3(BJ)": 8.39, "r²SCAN-D4": 8.29, "B2GP-PLYP-D3(BJ)": 8.53, "CCSD(T)": 8.61}, "Hartree–Fock_orbitals_[binding_eV,kinetic_eV,electrons]": [[9.7, 31.3, 2, "moved to the ionisation energy"], [9.9, 28.8, 2], [13.1, 30.7, 2], [13.5, 31.7, 2], [13.9, 21.8, 2], [14.3, 31.1, 2], [15.0, 27.6, 2], [15.5, 29.5, 2], [16.4, 30.8, 2], [17.4, 26.5, 4], [20.7, 28.9, 2], [23.4, 27.2, 2], [25.1, 34.0, 2], [27.5, 36.6, 2], [33.1, 44.8, 2], [306.0, 436.0, 6], [423.2, 601.8, 2]], "BEB_cross_section_Å²": {"10 eV": 0.297, "12 eV": 0.978, "15 eV": 2.21, "20 eV": 5.31, "30 eV": 9.98, "50 eV": 13.8, "70 eV": 14.5, "100 eV": 14.0, "200 eV": 11.0, "500 eV": 6.36, "1000 eV": 3.83}, "its_peak": {"eV": 72, "Å²": 14.5}, "BEB_rate_coefficient_for_Maxwellian_electrons_m³_per_s": {"kT = 2 eV": {"value": 5e-16, "with_the_methods'_highest_and_lowest_ionisation_energies": [4.8e-16, 5.5e-16]}, "kT = 3 eV": {"value": 3.4e-15, "with_the_methods'_highest_and_lowest_ionisation_energies": [3.4e-15, 3.7e-15]}, "kT = 5 eV": {"value": 2e-14, "with_the_methods'_highest_and_lowest_ionisation_energies": [2e-14, 2.1e-14]}, "kT = 10 eV": {"value": 1e-13, "with_the_methods'_highest_and_lowest_ionisation_energies": [1e-13, 1e-13]}}, "on_G₀W₀'s_levels": {"G₀W₀_levels_[binding_eV,kinetic_eV,electrons,make-up]": [[8.8, 42.6, 2, "63% N 2p, 21% H 1s"], [9.7, 19.4, 2, "68% P 3p"], [12.5, 31.1, 2, "45% C 2p, 43% H 1s"], [12.8, 33.0, 2, "39% C 2p, 35% H 1s"], [13.2, 21.2, 2, "46% H 1s, 33% P 3p"], [13.5, 31.7, 2, "62% C 2p, 26% H 1s"], [14.2, 28.3, 2, "59% C 2p, 35% H 1s"], [14.6, 29.8, 2, "47% C 2p, 28% H 1s"], [15.2, 30.8, 2, "50% C 2p, 21% N 2p"], [16.2, 27.1, 4, "46% C 2p, 24% H 1s"], [18.8, 31.5, 2, "35% H 1s, 23% C 2p"], [20.9, 27.9, 2, "28% H 1s, 21% C 2s"], [22.3, 33.2, 2, "32% C 2s, 27% H 1s"], [24.2, 37.4, 2, "53% C 2s, 26% H 1s"], [28.2, 45.1, 2, "44% N 2s, 23% C 2s"], [280.0, 435.5, 6, "99% C 1s", "DFT's"], [392.1, 601.4, 2, "100% N 1s", "DFT's"]], "BEB_cross_section_Å²": {"10 eV": 0.232, "12 eV": 0.917, "15 eV": 2.49, "20 eV": 6.07, "30 eV": 11.2, "50 eV": 15.2, "70 eV": 15.9, "100 eV": 15.2, "200 eV": 11.8, "500 eV": 6.82, "1000 eV": 4.1}, "its_peak": {"eV": 70, "Å²": 15.9}, "BEB_rate_coefficient_for_Maxwellian_electrons_m³_per_s": {"kT = 2 eV": 4.9e-16, "kT = 3 eV": 3.6e-15, "kT = 5 eV": 2.2e-14, "kT = 10 eV": 1.1e-13}, "agreement": "Its first level, at 8.84 eV, is 3% above ωB97M-V's vertical ionisation energy. Its peak is 9% above that on Hartree–Fock's levels, and its rate at kT = 3 eV is 6% above theirs."}, "in_ωB97M-V": {"dipole_moment_D": 1.4, "mean_polarisability_Å³": 11.2}, "atoms_in_ωB97X-D3(BJ)_Å": "P 0.000 0.000 0.000; H -0.838 0.836 -0.785; H -0.101 0.861 1.142; C 3.265 -0.386 0.922; C 2.599 -0.495 -0.450; N 1.495 0.437 -0.672; C 1.862 1.840 -0.741; H 3.699 0.612 1.085; H 4.077 -1.125 1.021; H 2.535 -0.576 1.727; H 3.348 -0.329 -1.245; H 2.206 -1.514 -0.591; H 2.759 1.963 -1.371; H 2.071 2.287 0.251; H 1.042 2.414 -1.200", "run_times": ["ωB97X-D3(BJ) relaxations of a neutral species, with its vibrations, and its single points in four functionals and with spin–orbit coupling, and its ions at that structure, its Hartree–Fock orbitals and its dipole in small fields, in PySCF (15 atoms): 462 s on 4 vCPUs (AMD EPYC).", "ωB97X-D3(BJ) single points of a neutral and its cation, with the neutral's Hartree–Fock orbitals and G0W0 levels, in PySCF (15 atoms): 77 s on 4 vCPUs (AMD EPYC)."]}